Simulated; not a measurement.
{"formula": "CoOF3", "space_group": "C2/m", "property": "orbital make-up of the electronic states", "method": {"name": "r²SCAN+U+rVV10 (U = 2.3 eV on Co), with Löwdin's projections of the states", "program": "our DFT code", "known_error": "In our tests on eleven compounds of Cr to Ni, VASP's U, which acts on other orbitals than our DFT code's, gave the d states 1 to 9 points more of the valence edge, in one made the lowest empty state another band's, and moved the d states' centre up by up to 0.4 eV and the anion's p down by up to 0.6 in the five where those were compared, while another choice of orbitals often changes a share by 10 to 60% of itself."}, "notes": ["Our DFT code projects the states on free atoms' orbitals, made orthogonal by Löwdin's method, and our own script averages over energy, so counts and shares are approximate.", "A shell's centre is the mean energy of the middle 80% of its filled states, over all its element's atoms, and its marks are the means around their 10% and 90% points. Its count includes its share of the bonds, so a formally empty shell has one too.", "What a shell has below the lowest energy that is counted, as in the 2s bands of N, O and F, is left out, so its count can be short.", "Energies are from the valence-band top, and states are counted down to −12 eV. A shell may have gaps between its marks, so its centre is a mean and needn't be a level. Weight in a distant band can pull a mark far out, and the centre too.", "The U lowers the filled states of the shell that it acts on and raises the empty ones, so these figures depend on its size.", "The shares of the highest filled and the lowest empty state are means over any states that are degenerate with them. Those within 0.3 eV can differ, since a flatter band nearby can outweigh that state.", "The rest of the states lies in shells that aren't named, such as most elements' outer s, or in no orbital, as between the atoms. Most metals' empty p shells aren't projected on, so their neighbours' counts and shares take in part of that weight.", "The remaining notes are on the crystal's structure and ground state.", "A non-collinear magnetic order, of which none was calculated, may be lower.", "In our tests on five chlorides and bromides, the gap in r²SCAN with a U was up to 1.5 eV too narrow. We have tested no fluoride, whose gap may be several eV too narrow.", "r²SCAN+U+rVV10 can choose the wrong magnetic order, or give one to a crystal that really has none."], "caution": "The crystal's structure or ground state is in some doubt; see the notes after the results.", "values": {"filled_shells": {"Co 3d": {"electrons_per_atom": 6.7, "centre_eV": -5.03, "lower_mark_eV": -7.2, "upper_mark_eV": -1.5}, "O 2p": {"electrons_per_atom": 3.7, "centre_eV": -4.7, "lower_mark_eV": -7.5, "upper_mark_eV": -0.1}, "F 2p": {"electrons_per_atom": 5.6, "centre_eV": -3.07, "lower_mark_eV": -5.6, "upper_mark_eV": -1.5}}, "shares_within_0.3_eV_of_the_valence_band_top_percent": {"O 2p": 92, "F 2p": 6, "Co 3d": 2}, "shares_within_0.3_eV_of_the_conduction_band_bottom_percent": {"Co 3d": 80, "F 2p": 17, "O 2p": 1, "the rest": 1}, "shares_of_the_highest_filled_state_percent": {"O 2p": 92, "F 2p": 7}, "shares_of_the_lowest_empty_state_percent": {"Co 3d": 87, "F 2p": 12, "the rest": 1}}, "structure": {"cell": {"a": 9.242, "b": 5.518, "c": 4.82, "beta": 108.19}, "sites": [["Co", "4i", 0.1682, 0, 0.493], ["O", "4i", 0.4507, 0, 0.3834], ["F", "4i", 0.0485, 0, 0.7512], ["F", "8j", 0.1911, 0.2647, 0.2537]], "relaxed_in": "r²SCAN+U+rVV10 (U = 2.3 eV on Co)", "starting_structure": "a calculated one from the Alexandria database"}, "ground_state": {"method": "r²SCAN+U+rVV10", "program": "our DFT code", "energy_above_hull_meV_per_atom": 138, "magnetic_order": "antiferromagnetic", "kind_of_order_is_decided_in_this_method": false}, "notes_on_the_results": {"notes": ["The remaining notes are on the crystal's structure and ground state.", "The crystal holds O₂ or O₃ units that are hardly reduced. They gain from oxygen's fitted energy without having reacted, so it looks more stable than it is.", "The electrons with a U may settle in several states, and this is the lowest that a search found in this cell."]}, "run_times": {"this_property": ["Our DFT code, r²SCAN+U+rVV10 single point with density of states (20 atoms, 90 k-points, 840-point k-mesh for the density of states, spin-polarised): 82 s on 16 vCPUs (AMD EPYC)."]}}